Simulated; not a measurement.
{"formula": "Ba2PdZn7", "space_group": "P-4m2", "property": "Bader charges", "method": {"name": "r²SCAN, with Bader's analysis of the density", "program": "our DFT code", "known_error": "In our tests on over 100 crystals, our DFT code's and VASP's mean charges of an element differed by 0.01 e in the median, and by about 0.3 e at most, in perchlorates, where our DFT code's match a calculation with all the electrons."}, "notes": ["Sites are numbered by element in the order of the structure's list, and are given only where an element's atoms differ by 0.05 e or more.", "A Bader charge is not an oxidation state: in a salt it's usually smaller, and in an alloy it also counts how the atoms share the space.", "Our own script averages the atoms' charges, and gives any maximum of the density on a bond between two like atoms of a non-metal or metalloid to those atoms.", "Electrons between the atoms, as in an electride, count as an atom's unless the density has a maximum there."], "values": {"mean_charges_e": {"Ba": 1.23, "Pd": -0.77, "Zn": -0.24}, "charges_of_unlike_sites_e": {"Zn1": -0.16, "Zn2": -0.22, "Zn3": -0.24, "Zn4": -0.38, "Zn5": -0.16}, "mean_basin_volumes_Å3": {"Ba": 26.5, "Pd": 23.6, "Zn": 20.0}}, "structure": {"cell": {"a": 4.488, "c": 10.757}, "sites": [["Ba", "2g", 0, 0.5, 0.2459], ["Pd", "1a", 0, 0, 0], ["Zn", "1b", 0.5, 0.5, 0], ["Zn", "1c", 0.5, 0.5, 0.5], ["Zn", "1d", 0, 0, 0.5], ["Zn", "2g", 0, 0.5, 0.6201], ["Zn", "2g", 0, 0.5, 0.8812]], "relaxed_in": "r²SCAN", "starting_structure": "a calculated one from the Alexandria database"}, "ground_state": {"method": "r²SCAN", "program": "our DFT code", "energy_above_hull_meV_per_atom": 74, "magnetic_order": "none"}, "run_times": {"this_property": ["Our DFT code, r²SCAN single point with Bader charges (10 atoms, 384 k-points): 34 s on 4 vCPUs (AMD EPYC)."]}}